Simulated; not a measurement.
{"formula": "YMnO3", "space_group": "P6_3cm", "property": "relaxed structure and ground state", "method": {"name": "SCAN", "program": "VASP 6.6.1", "in_general": "The crystal is relaxed with density functional theory in VASP, a plane-wave PAW code, using SCAN, a meta-GGA functional, with spin. DFT starts from a learned potential's guess (PET-MAD or PET-OMat) where that lies near the starting structure, and from the starting structure too where the guess goes far. A few collinear magnetic orders are tried wherever a moment survives, and the relaxation keeps the starting symmetry unless such an order lowers it. All this is at 0 K, for perfectly ordered crystals, without zero-point energy, spin–orbit coupling, a Hubbard U or long-range dispersion forces. VASP gives the energies, forces and stresses, and our own optimiser moves the atoms and the cell, with the stress corrected for the finite cutoff."}, "structure": {"cell": {"a": 6.101, "c": 11.428}, "sites": [["Y", "2a", 0, 0, 0], ["Y", "4b", "1/3", "2/3", 0.0446], ["Mn", "6c", 0.3341, 0, 0.2759], ["O", "2a", 0, 0, 0.2981], ["O", "4b", "1/3", "2/3", 0.2577], ["O", "6c", 0.3065, 0, 0.1134], ["O", "6c", 0.3597, 0, 0.4383]], "relaxed_in": "SCAN", "starting_structure": "a measured one from the Crystallography Open Database", "before_relaxation": {"space_group": "P6_3cm", "cell": {"a": 6.139, "c": 11.407}, "sites": [["Y", "2a", 0, 0, 0], ["Y", "4b", "1/3", "2/3", 0.0408], ["Mn", "6c", 0.3352, 0, 0.2743], ["O", "2a", 0, 0, 0.2961], ["O", "4b", "1/3", "2/3", 0.2557], ["O", "6c", 0.3083, 0, 0.1116], ["O", "6c", 0.3587, 0, 0.4371]]}}, "values": {"volume_Å3_per_atom": 12.28, "density_g_per_cm3": 5.19, "formation_energy_eV_per_atom": -3.065, "band_gap_eV": 1.23, "least_direct_gap_eV": 1.23, "magnetic_order": "ferrimagnetic", "net_spin_moment_μB_per_formula_unit": 1.33, "largest_atomic_spin_moment_μB": 3.13}, "measured": ["Measured at 293 K: a = 6.139 Å and c = 11.407 Å (Acta Crystallographica C, 2001; COD 2011820). The relaxed volume is 1.1% smaller. In the measured cell, the relaxed fractional coordinates put every atom within 0.03 Å of its measured place."], "notes_on_the_results": {"notes": ["Relaxed YMnO₃: space group P6_3cm, 30 atoms in the primitive cell, 12.28 Å³ per atom, 5.19 g/cm³", "Neighbours: Y1 and Y2 have 7 O at 2.26 to 2.44 Å [more O from 3.28 Å]. Mn has 5 O at 1.86 to 2.05 Å [MnO₅ trigonal bipyramid]. O1 and O2 have 3 Mn at 2.04 to 2.05 Å and 1 Y at 2.31 to 2.44 Å. O3 and O4 have 1 Mn at 1.86 to 1.87 Å and 3 Y at 2.26 to 2.31 Å. The shortest Y–Mn distance is 3.27 Å, Mn–Mn 3.52 Å and Y–Y 3.52 Å.", "Formation energy: −3.065 eV per atom, from hcp Y (space group P6_3/mmc, ferromagnetic in SCAN, unlike the real metal), antiferromagnetic δ-Mn (space group Im-3m, not its usual form) and O₂ molecules.", "Magnetism: undecided, since the lowest states are too close to rank with confidence. One has opposed spins and no net moment, and the results here are for another, which is ferrimagnetic, with a net moment of 1.33 μB per formula unit (μ₀M = 0.253 T). Spins are opposed in 2/3 of the Mn–Mn pairs at 3.52 Å. The moments within atomic spheres, whose radii are about 0.4 of each atom's shortest bond and so grow with it, are Mn 3.13 and −3.07; O4 0.03 and −0.03 μB.", "This is the lowest state found from 11 collinear starts. On the structure relaxed from parallel spins, rougher runs with fewer k-points give the states these energies in meV per Mn, by the share of Mn–Mn pairs that are opposed: this order (2/3 at 3.54 Å and 4/9 at 6.05 Å), −59; 2/3 at 3.54 Å and 5/9 at 6.05 Å, −59; 2/3 at 3.54 Å and 2/3 at 6.05 Å, −56; 4/9 at 3.54 Å and 7/9 at 6.05 Å, −37; parallel, 0. With each relaxed and with the full k-points, this state lies 62 meV per Mn below parallel spins. The list leaves out further states, from −30 up. In the list, the state at 0 is a metal.", "Band gap (SCAN): 1.23 eV, direct, at Γ. Both edges belong to the majority spin."], "on_the_method": {"caveats": ["Its ground state is ferrimagnetic by opposed spins, unequal in size or number, on sites that are all alike in the starting structure."]}}, "run_times": {"this_calculation": ["VASP, SCAN single point (30 atoms, 18 k-points, spin-polarised, light settings): 16 min on 4 vCPUs (AMD EPYC).", "VASP, SCAN single point, 17 runs (spin-polarised): from 9.4 min (30 atoms, 75 k-points, light settings) to 82 min (60 atoms, 54 k-points, light settings) on 16 vCPUs, summing to 8.4 h.", "VASP, SCAN single point (60 atoms, 54 k-points, spin-polarised): 62 min on 32 vCPUs (Intel Xeon).", "The learned potential PET-OMat, finite-difference Hessian to precondition DFT's relaxation, 4 runs: from 11 s (30 atoms) to 15 s (60 atoms) on 4 vCPUs (Intel Xeon), summing to 51 s.", "VASP, SCAN relaxation, 3 runs (30 atoms, spin-polarised, 4 steps): from 36 min (75 k-points) to 46 min (18 k-points) on 16 vCPUs, summing to 2.1 h.", "VASP, SCAN relaxation (60 atoms, 12 k-points, spin-polarised, 4 steps): 66 min on 32 vCPUs (AMD EPYC).", "VASP, SCAN single point with band energies (30 atoms, 108 k-points, bands at 59 k-points, spin-polarised): 64 min on 32 vCPUs (AMD EPYC).", "Together these used 271 vCPU-hours."]}}